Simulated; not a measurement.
{"formula": "Ag2Sn2Bi", "space_group": "P4/mbm", "property": "Bader charges", "method": {"name": "r²SCAN, with Bader's analysis of the density", "program": "our DFT code", "known_error": "In our tests on over 100 crystals, our DFT code's and VASP's mean charges of an element differed by 0.01 e in the median, and by about 0.3 e at most, in perchlorates, where our DFT code's match a calculation with all the electrons."}, "notes": ["A Bader charge is not an oxidation state: in a salt it's usually smaller, and in an alloy it also counts how the atoms share the space.", "Our own script averages the atoms' charges, and gives any maximum of the density on a bond between two like atoms of a non-metal or metalloid to those atoms.", "Electrons between the atoms, as in an electride, count as an atom's unless the density has a maximum there.", "The values leave out spin–orbit coupling.", "The remaining notes are on the crystal's structure and ground state.", "r²SCAN puts grey tin, the reference for Sn, about 0.1 eV per atom too far below white tin, the metal (against the real difference in Mehl et al., arXiv:2010.07168). So a metal's formation energy can be about 0.1 eV too high for each Sn atom, as our fit to measured intermetallics also finds, with a wide scatter. That changes its energy above the hull only where elemental Sn is a competing phase."], "values": {"mean_charges_e": {"Ag": -0.23, "Sn": 0.22, "Bi": 0.02}, "mean_basin_volumes_Å3": {"Ag": 20.6, "Sn": 24.4, "Bi": 29.9}}, "structure": {"cell": {"a": 8.278, "c": 3.503}, "sites": [["Ag", "4g", 0.1253, 0.6253, 0], ["Sn", "4h", 0.332, 0.832, 0.5], ["Bi", "2a", 0, 0, 0]], "relaxed_in": "r²SCAN", "starting_structure": "a calculated one from the Alexandria database"}, "ground_state": {"method": "r²SCAN", "program": "our DFT code", "energy_above_hull_meV_per_atom": 199, "magnetic_order": "none"}, "run_times": {"this_property": ["Our DFT code, r²SCAN single point with Bader charges (10 atoms, 350 k-points): 57 s on 4 vCPUs (Intel Xeon)."]}}